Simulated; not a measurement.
{"material": "amorphous In₀.₆Hf₀.₄O₁.₇ on GaN", "family": "amorphous insulators on GaN and silicon carbide", "design": {"channel": "GaN", "host": "In", "guest": "Hf", "share": 0.4, "nitrogen": 0}, "what": "one periodic stack of amorphous In₀.₆Hf₀.₄O₁.₇ and GaN(0001), with two interfaces", "formula": "Ga120Hf17In26H18N120O82", "method": "Quenched from the melt with the learned potential PET-MAD, and partly relaxed in r²SCAN with the channel's inner planes held. The barriers use this stack's line-up, HSE06 edges for the channel, and dielectric-dependent PBE0 edges for the vibrating glass. The channel is two mirrored halves, whose backs are capped with hydrogen and face each other across a gap.", "check_against_measurements": {"summary": "Barriers for holes were compared with 18 photoemission values from three groups, mostly of simple oxides on GaN. A change of insulator within one group's values was 0.63 eV off, against 1.03 eV for predicting no change, but among the metal oxides alone it was hardly better than predicting no change. Barriers for electrons failed the same check (1.6 eV off, no better than no change), and oxynitrides, the interface's own dipole and the other properties are unchecked.", "properties": {"barrier for holes": {"bar": "missed, with an error in a change of 0.63 eV, where 0.5 was allowed and predicting no change gives 1.03", "least_change_taken_as_resolved": "0.65 eV"}}, "failed": {"barrier for electrons": "an error in a change of 1.63 eV, against a bar of 0.50 and 1.60 for predicting no change"}}, "known_limit": "Against 12 measured cases on GaN and SiC, ten of this method's conduction edges were within about 0.8 eV, as often high as low. MgO's was about 3 eV too low, and that of an oxide of Al and Ti 1.5 eV too high. So a change in the barrier for electrons between insulators was no better than predicting none.", "caveats": ["By our own rule, a cell is partly crystallised if its cations' strongest Bragg peak is over half a perfect crystal's. Glassy ones have 0.15 to 0.4 of it, and some lie between.", "The hybrid's gaps of these glasses can miss those of real films by about 2 eV either way. Silica's is 9.9 eV against a measured 8.9 (Afanas'ev and Stesmans, 2000), and MgO's barriers on GaN are 2.3 eV for holes and 0.1 for electrons, against a measured 1.2 and 2.8 (Supardan and colleagues, 2019)."], "quench_ps": 13.8, "partly_crystallised": false, "strongest_bragg_peak_of_the_cations": 0.196, "barriers_ev": {"electrons": -0.296, "holes": 0.91}, "r2scan_gap_at_one_k_point_ev": 2.248, "largest_force_left_ev_angstrom": 0.072, "structure_from_learned_potential": {"lattice_angstrom": [[9.567, 5.524, 0.0], [-9.567, 5.524, 0.0], [0.0, 0.0, 47.028]], "sites_fractional": [["Ga", 0.0019, 0.5021, 0.5968], ["Ga", 0.1689, 0.836, 0.5977], ["Ga", 0.0015, 0.9972, 0.5979], ["Ga", 0.1657, 0.3311, 0.5963], ["Ga", 0.3326, 0.6671, 0.596], ["Ga", 0.3361, 0.1691, 0.598], ["Ga", 0.5023, 0.5003, 0.5964], ["Ga", 0.6662, 0.8331, 0.5947], ["Ga", 0.4989, 0.0037, 0.5963], ["Ga", 0.6673, 0.336, 0.5944], ["Ga", 0.8318, 0.6655, 0.5968], ["Ga", 0.8322, 0.1659, 0.5968], ["N", 0.1673, 0.669, 0.5831], ["N", 0.3322, 0.0027, 0.583], ["N", 0.168, 0.1658, 0.5839], ["N", 0.3334, 0.4993, 0.5835], ["N", 0.4987, 0.8349, 0.5828], ["N", 0.4986, 0.3331, 0.5822], ["N", 0.6669, 0.6666, 0.5821], ["N", 0.8356, 0.0007, 0.5835], ["N", 0.6676, 0.1674, 0.5828], ["N", 0.8366, 0.5026, 0.5826], ["N", 0.0001, 0.8318, 0.5835], ["N", 0.9998, 0.3331, 0.583], ["Ga", 0.1666, 0.6674, 0.5416], ["Ga", 0.3331, 0.0007, 0.5417], ["Ga", 0.1671, 0.1662, 0.542], ["Ga", 0.3334, 0.4999, 0.5416], ["Ga", 0.4997, 0.8337, 0.5413], ["Ga", 0.499, 0.3331, 0.5412], ["Ga", 0.667, 0.6664, 0.5411], ["Ga", 0.8346, 0.0006, 0.5417], ["Ga", 0.6671, 0.1666, 0.5413], ["Ga", 0.8342, 0.5009, 0.5413], ["Ga", 0.0003, 0.8331, 0.542], ["Ga", 1.0, 0.3335, 0.5416], ["N", 0.0, 0.5, 0.5278], ["N", 0.1667, 0.8333, 0.5278], ["N", 0.0, 0.0, 0.5278], ["N", 0.1667, 0.3333, 0.5278], ["N", 0.3333, 0.6667, 0.5278], ["N", 0.3333, 0.1667, 0.5278], ["N", 0.5, 0.5, 0.5278], ["N", 0.6667, 0.8333, 0.5278], ["N", 0.5, 0.0, 0.5278], ["N", 0.6667, 0.3333, 0.5278], ["N", 0.8333, 0.6667, 0.5278], ["N", 0.8333, 0.1667, 0.5278], ["Ga", 0.0, 0.5, 0.4862], ["Ga", 0.1667, 0.8333, 0.4862], ["Ga", 0.0, 0.0, 0.4862], ["Ga", 0.1667, 0.3333, 0.4862], ["Ga", 0.3333, 0.6667, 0.4862], ["Ga", 0.3333, 0.1667, 0.4862], ["Ga", 0.5, 0.5, 0.4862], ["Ga", 0.6667, 0.8333, 0.4862], ["Ga", 0.5, 0.0, 0.4862], ["Ga", 0.6667, 0.3333, 0.4862], ["Ga", 0.8333, 0.6667, 0.4862], ["Ga", 0.8333, 0.1667, 0.4862], ["N", 0.1667, 0.6667, 0.4726], ["N", 0.3333, 1.0, 0.4726], ["N", 0.1667, 0.1667, 0.4726], ["N", 0.3333, 0.5, 0.4726], ["N", 0.5, 0.8333, 0.4726], ["N", 0.5, 0.3333, 0.4726], ["N", 0.6667, 0.6667, 0.4726], ["N", 0.8333, 1.0, 0.4726], ["N", 0.6667, 0.1667, 0.4726], ["N", 0.8333, 0.5, 0.4726], ["N", 0.0, 0.8333, 0.4726], ["N", 1.0, 0.3333, 0.4726], ["Ga", 0.1667, 0.6667, 0.4309], ["Ga", 0.3333, 1.0, 0.4309], ["Ga", 0.1667, 0.1667, 0.4309], ["Ga", 0.3333, 0.5, 0.4309], ["Ga", 0.5, 0.8333, 0.4309], ["Ga", 0.5, 0.3333, 0.4309], ["Ga", 0.6667, 0.6667, 0.4309], ["Ga", 0.8333, 1.0, 0.4309], ["Ga", 0.6667, 0.1667, 0.4309], ["Ga", 0.8333, 0.5, 0.4309], ["Ga", 0.0, 0.8333, 0.4309], ["Ga", 1.0, 0.3333, 0.4309], ["N", 0.0, 0.5, 0.4173], ["N", 0.1667, 0.8333, 0.4173], ["N", 0.0, 0.0, 0.4173], ["N", 0.1667, 0.3333, 0.4173], ["N", 0.3333, 0.6667, 0.4173], ["N", 0.3333, 0.1667, 0.4173], ["N", 0.5, 0.5, 0.4173], ["N", 0.6667, 0.8333, 0.4173], ["N", 0.5, 0.0, 0.4173], ["N", 0.6667, 0.3333, 0.4173], ["N", 0.8333, 0.6667, 0.4173], ["N", 0.8333, 0.1667, 0.4173], ["Ga", 0.0, 0.5, 0.3757], ["Ga", 0.1667, 0.8333, 0.3757], ["Ga", 0.0, 0.0, 0.3757], ["Ga", 0.1667, 0.3333, 0.3757], ["Ga", 0.3333, 0.6667, 0.3757], ["Ga", 0.3333, 0.1667, 0.3757], ["Ga", 0.5, 0.5, 0.3757], ["Ga", 0.6667, 0.8333, 0.3757], ["Ga", 0.5, 0.0, 0.3757], ["Ga", 0.6667, 0.3333, 0.3757], ["Ga", 0.8333, 0.6667, 0.3757], ["Ga", 0.8333, 0.1667, 0.3757], ["N", 0.1667, 0.6667, 0.3621], ["N", 0.3333, 1.0, 0.3621], ["N", 0.1667, 0.1667, 0.3621], ["N", 0.3333, 0.5, 0.3621], ["N", 0.5, 0.8333, 0.3621], ["N", 0.5, 0.3333, 0.3621], ["N", 0.6667, 0.6667, 0.3621], ["N", 0.8333, 1.0, 0.3621], ["N", 0.6667, 0.1667, 0.3621], ["N", 0.8333, 0.5, 0.3621], ["N", 0.0, 0.8333, 0.3621], ["N", 1.0, 0.3333, 0.3621], ["H", 0.3333, 1.0, 0.3404], ["H", 0.1667, 0.1667, 0.3404], ["H", 0.3333, 0.5, 0.3404], ["H", 0.5, 0.8333, 0.3404], ["H", 0.6667, 0.6667, 0.3404], ["H", 0.6667, 0.1667, 0.3404], ["H", 0.8333, 0.5, 0.3404], ["H", 0.0, 0.8333, 0.3404], ["H", 1.0, 0.3333, 0.3404], ["Ga", 0.9977, 0.5001, 0.9997], ["Ga", 0.1652, 0.8335, 0.0009], ["Ga", 0.9951, 0.9972, 0.9987], ["Ga", 0.1619, 0.3333, 0.9983], ["Ga", 0.3277, 0.667, 0.0019], ["Ga", 0.3278, 0.1653, 0.0012], ["Ga", 0.4964, 0.4954, 0.0003], ["Ga", 0.6631, 0.8317, 0.0015], ["Ga", 0.496, 0.9972, 0.001], ["Ga", 0.6674, 0.337, 0.0002], ["Ga", 0.8278, 0.6655, 0.9995], ["Ga", 0.8273, 0.1629, 0.9993], ["N", 0.1619, 0.6651, 0.0146], ["N", 0.3302, 0.9998, 0.0145], ["N", 0.1605, 0.1661, 0.0131], ["N", 0.3292, 0.498, 0.0131], ["N", 0.4977, 0.8326, 0.0147], ["N", 0.4972, 0.3315, 0.014], ["N", 0.6621, 0.6643, 0.0139], ["N", 0.8299, 0.9979, 0.0135], ["N", 0.6632, 0.1666, 0.0133], ["N", 0.8327, 0.5017, 0.0138], ["N", 0.9963, 0.8323, 0.0131], ["N", 0.9952, 0.3315, 0.0128], ["Ga", 0.1657, 0.6664, 0.0556], ["Ga", 0.3329, 0.9999, 0.0555], ["Ga", 0.1657, 0.1667, 0.0547], ["Ga", 0.3327, 0.4991, 0.0548], ["Ga", 0.5, 0.8334, 0.0557], ["Ga", 0.5001, 0.3332, 0.0553], ["Ga", 0.6665, 0.6662, 0.0552], ["Ga", 0.8336, 0.0004, 0.055], ["Ga", 0.6666, 0.1669, 0.0549], ["Ga", 0.8338, 0.5004, 0.055], ["Ga", 0.9993, 0.8334, 0.0547], ["Ga", 0.9999, 0.3333, 0.0545], ["N", 0.0, 0.5, 0.0688], ["N", 0.1667, 0.8333, 0.0688], ["N", 0.0, 0.0, 0.0688], ["N", 0.1667, 0.3333, 0.0688], ["N", 0.3333, 0.6667, 0.0688], ["N", 0.3333, 0.1667, 0.0688], ["N", 0.5, 0.5, 0.0688], ["N", 0.6667, 0.8333, 0.0688], ["N", 0.5, 0.0, 0.0688], ["N", 0.6667, 0.3333, 0.0688], ["N", 0.8333, 0.6667, 0.0688], ["N", 0.8333, 0.1667, 0.0688], ["Ga", 0.0, 0.5, 0.1105], ["Ga", 0.1667, 0.8333, 0.1105], ["Ga", 0.0, 0.0, 0.1105], ["Ga", 0.1667, 0.3333, 0.1105], ["Ga", 0.3333, 0.6667, 0.1105], ["Ga", 0.3333, 0.1667, 0.1105], ["Ga", 0.5, 0.5, 0.1105], ["Ga", 0.6667, 0.8333, 0.1105], ["Ga", 0.5, 0.0, 0.1105], ["Ga", 0.6667, 0.3333, 0.1105], ["Ga", 0.8333, 0.6667, 0.1105], ["Ga", 0.8333, 0.1667, 0.1105], ["N", 0.1667, 0.6667, 0.1241], ["N", 0.3333, 1.0, 0.1241], ["N", 0.1667, 0.1667, 0.1241], ["N", 0.3333, 0.5, 0.1241], ["N", 0.5, 0.8333, 0.1241], ["N", 0.5, 0.3333, 0.1241], ["N", 0.6667, 0.6667, 0.1241], ["N", 0.8333, 1.0, 0.1241], ["N", 0.6667, 0.1667, 0.1241], ["N", 0.8333, 0.5, 0.1241], ["N", 0.0, 0.8333, 0.1241], ["N", 1.0, 0.3333, 0.1241], ["Ga", 0.1667, 0.6667, 0.1657], ["Ga", 0.3333, 1.0, 0.1657], ["Ga", 0.1667, 0.1667, 0.1657], ["Ga", 0.3333, 0.5, 0.1657], ["Ga", 0.5, 0.8333, 0.1657], ["Ga", 0.5, 0.3333, 0.1657], ["Ga", 0.6667, 0.6667, 0.1657], ["Ga", 0.8333, 1.0, 0.1657], ["Ga", 0.6667, 0.1667, 0.1657], ["Ga", 0.8333, 0.5, 0.1657], ["Ga", 0.0, 0.8333, 0.1657], ["Ga", 1.0, 0.3333, 0.1657], ["N", 0.0, 0.5, 0.1793], ["N", 0.1667, 0.8333, 0.1793], ["N", 0.0, 0.0, 0.1793], ["N", 0.1667, 0.3333, 0.1793], ["N", 0.3333, 0.6667, 0.1793], ["N", 0.3333, 0.1667, 0.1793], ["N", 0.5, 0.5, 0.1793], ["N", 0.6667, 0.8333, 0.1793], ["N", 0.5, 0.0, 0.1793], ["N", 0.6667, 0.3333, 0.1793], ["N", 0.8333, 0.6667, 0.1793], ["N", 0.8333, 0.1667, 0.1793], ["Ga", 0.0, 0.5, 0.2209], ["Ga", 0.1667, 0.8333, 0.2209], ["Ga", 0.0, 0.0, 0.2209], ["Ga", 0.1667, 0.3333, 0.2209], ["Ga", 0.3333, 0.6667, 0.2209], ["Ga", 0.3333, 0.1667, 0.2209], ["Ga", 0.5, 0.5, 0.2209], ["Ga", 0.6667, 0.8333, 0.2209], ["Ga", 0.5, 0.0, 0.2209], ["Ga", 0.6667, 0.3333, 0.2209], ["Ga", 0.8333, 0.6667, 0.2209], ["Ga", 0.8333, 0.1667, 0.2209], ["N", 0.1667, 0.6667, 0.2345], ["N", 0.3333, 1.0, 0.2345], ["N", 0.1667, 0.1667, 0.2345], ["N", 0.3333, 0.5, 0.2345], ["N", 0.5, 0.8333, 0.2345], ["N", 0.5, 0.3333, 0.2345], ["N", 0.6667, 0.6667, 0.2345], ["N", 0.8333, 1.0, 0.2345], ["N", 0.6667, 0.1667, 0.2345], ["N", 0.8333, 0.5, 0.2345], ["N", 0.0, 0.8333, 0.2345], ["N", 1.0, 0.3333, 0.2345], ["H", 0.3333, 1.0, 0.2562], ["H", 0.1667, 0.1667, 0.2562], ["H", 0.3333, 0.5, 0.2562], ["H", 0.5, 0.8333, 0.2562], ["H", 0.6667, 0.6667, 0.2562], ["H", 0.6667, 0.1667, 0.2562], ["H", 0.8333, 0.5, 0.2562], ["H", 0.0, 0.8333, 0.2562], ["H", 1.0, 0.3333, 0.2562], ["O", 0.8315, 0.168, 0.6366], ["O", 0.4757, 0.129, 0.8071], ["O", 0.4004, 0.2669, 0.8458], ["O", 0.4055, 0.6829, 0.7396], ["O", 0.3733, 0.6194, 0.7976], ["Hf", 0.5279, 0.3443, 0.6611], ["O", 0.1651, 0.9603, 0.6939], ["O", 0.4856, 0.0008, 0.6351], ["O", 0.4149, 0.7428, 0.9122], ["O", 0.1511, 0.7542, 0.9088], ["O", 0.5577, 0.7533, 0.6886], ["Hf", 0.8954, 0.4893, 0.8724], ["O", 0.0112, 0.9961, 0.6371], ["O", 0.6825, 0.9461, 0.7356], ["Hf", 0.7144, 0.0838, 0.7676], ["O", 0.6519, 0.7278, 0.8473], ["In", 0.3301, 0.0129, 0.6632], ["Hf", 0.9874, 0.6946, 0.8054], ["In", 0.8158, 0.9851, 0.936], ["O", 0.0003, 0.3529, 0.6817], ["Hf", 0.6668, 0.6816, 0.66], ["O", 0.1994, 0.3045, 0.7375], ["O", 0.396, 0.0191, 0.9115], ["O", 0.8186, 0.6597, 0.9604], ["O", 0.9017, 0.1023, 0.7826], ["O", 0.7858, 0.2579, 0.7928], ["O", 0.6665, 0.3003, 0.6835], ["O", 0.469, 0.4607, 0.7511], ["Hf", 0.4911, 0.6644, 0.9431], ["In", 0.0023, 0.8074, 0.6616], ["O", 0.3394, 0.687, 0.9629], ["O", 0.6457, 0.8167, 0.6338], ["In", 0.8234, 0.8901, 0.7208], ["In", 0.9902, 0.6693, 0.94], ["O", 0.2866, 0.9797, 0.8531], ["O", 0.7978, 0.5092, 0.7981], ["In", 0.1043, 0.8353, 0.8743], ["O", 0.8437, 0.3233, 0.8454], ["O", 0.8369, 0.8116, 0.6826], ["Hf", 0.2486, 0.5726, 0.8387], ["O", 0.0168, 0.6796, 0.6945], ["O", 0.5254, 0.5008, 0.6353], ["O", 0.6849, 0.4111, 0.7477], ["In", 0.5002, 0.1736, 0.944], ["In", 0.7601, 0.1483, 0.8789], ["O", 0.6541, 0.8251, 0.9612], ["O", 0.9708, 0.6659, 0.7594], ["O", 0.2275, 0.1504, 0.8961], ["O", 0.5417, 0.5144, 0.8032], ["In", 0.8743, 0.433, 0.762], ["In", 0.6646, 0.5042, 0.9312], ["In", 0.9827, 0.1428, 0.658], ["Hf", 0.0341, 0.0831, 0.8748], ["Hf", 0.5451, 0.7523, 0.879], ["O", 0.6926, 0.9466, 0.8981], ["In", 0.02, 0.3021, 0.724], ["O", 0.3231, 0.1662, 0.962], ["O", 0.8009, 0.7715, 0.79], ["O", 0.4198, 0.9166, 0.6882], ["Hf", 0.3252, 0.8382, 0.9342], ["O", 0.8173, 0.1502, 0.9601], ["O", 0.2988, 0.4995, 0.6901], ["Hf", 0.6737, 0.5658, 0.7685], ["O", 0.4161, 0.7821, 0.8498], ["O", 0.6911, 0.44, 0.8564], ["Hf", 0.4694, 0.5691, 0.7165], ["O", 0.6797, 0.6881, 0.7359], ["O", 0.5871, 0.6377, 0.9087], ["O", 0.3659, 0.1884, 0.6378], ["Hf", 0.2779, 0.1049, 0.818], ["In", 0.2407, 0.6488, 0.7689], ["In", 0.3061, 0.3943, 0.7813], ["O", 0.576, 0.5114, 0.6873], ["O", 0.17, 0.8214, 0.962], ["In", 0.9713, 0.3251, 0.938], ["O", 0.9847, 0.106, 0.7013], ["In", 0.5413, 0.4955, 0.8484], ["O", 0.9881, 0.9969, 0.9591], ["O", 0.5964, 0.9366, 0.799], ["O", 0.1171, 0.9021, 0.8004], ["In", 0.4911, 0.8381, 0.6551], ["O", 0.1505, 0.3296, 0.9586], ["O", 0.0126, 0.4988, 0.6361], ["O", 0.0734, 0.467, 0.7537], ["O", 0.1572, 0.3271, 0.6364], ["O", 0.5736, 0.1272, 0.8621], ["O", 0.3863, 0.5417, 0.862], ["In", 0.6678, 0.3062, 0.8226], ["O", 0.6747, 0.3536, 0.633], ["In", 0.9954, 0.9839, 0.7856], ["O", 0.967, 0.8972, 0.8878], ["In", 0.5999, 0.7488, 0.8061], ["O", 0.2684, 0.8164, 0.7415], ["Hf", 0.1792, 0.4891, 0.6588], ["O", 0.9885, 0.1597, 0.9127], ["O", 0.8149, 0.245, 0.7365], ["In", 0.1904, 0.136, 0.7169], ["O", 0.1436, 0.6528, 0.8074], ["O", 0.8872, 0.1079, 0.8529], ["O", 0.533, 0.0604, 0.746], ["O", 0.6655, 0.3473, 0.9611], ["O", 0.1585, 0.3878, 0.8147], ["Hf", 0.4713, 0.8764, 0.7253], ["In", 0.1637, 0.1647, 0.9383], ["O", 0.4048, 0.2097, 0.6971], ["In", 0.4698, 0.9677, 0.8312], ["O", 0.2343, 0.1802, 0.784], ["Hf", 0.4137, 0.1649, 0.8813], ["O", 0.8488, 0.5717, 0.9068], ["O", 0.8226, 0.6757, 0.636], ["O", 0.0203, 0.9407, 0.7413], ["O", 0.5277, 0.3144, 0.9093], ["O", 0.1759, 0.851, 0.637], ["O", 0.8585, 0.3294, 0.903], ["O", 0.477, 0.9889, 0.962], ["O", 0.4984, 0.5036, 0.9607], ["O", 0.1015, 0.0824, 0.8359], ["Hf", 0.0863, 0.7945, 0.7275], ["O", 0.3238, 0.6592, 0.636], ["In", 0.8316, 0.342, 0.6572], ["In", 0.9481, 0.2458, 0.8186], ["In", 0.5829, 0.2391, 0.7229], ["O", 0.001, 0.5021, 0.9602], ["O", 0.0966, 0.5352, 0.8648], ["O", 0.9663, 0.6768, 0.8479]]}, "structure_after_r2scan": {"lattice_angstrom": [[9.567, 5.524, 0.0], [-9.567, 5.524, 0.0], [0.0, 0.0, 47.028]], "sites_fractional": [["Ga", 0.0036, 0.5028, 0.5969], ["Ga", 0.1706, 0.837, 0.5975], ["Ga", 0.0029, 0.9981, 0.5979], ["Ga", 0.1675, 0.3319, 0.5962], ["Ga", 0.3339, 0.6676, 0.5958], ["Ga", 0.3379, 0.17, 0.5979], ["Ga", 0.5039, 0.5011, 0.5964], ["Ga", 0.6681, 0.834, 0.5947], ["Ga", 0.5006, 0.0043, 0.5961], ["Ga", 0.6692, 0.3372, 0.5946], ["Ga", 0.8338, 0.6666, 0.5967], ["Ga", 0.8338, 0.1668, 0.597], ["N", 0.1688, 0.6699, 0.5831], ["N", 0.3341, 0.0037, 0.5829], ["N", 0.1697, 0.1666, 0.5839], ["N", 0.3351, 0.5002, 0.5835], ["N", 0.5003, 0.8354, 0.5828], ["N", 0.5006, 0.3342, 0.5823], ["N", 0.6685, 0.6674, 0.5822], ["N", 0.837, 0.0017, 0.5835], ["N", 0.6692, 0.1686, 0.5828], ["N", 0.8384, 0.5035, 0.5826], ["N", 0.0019, 0.833, 0.5834], ["N", 0.0015, 0.3338, 0.5831], ["Ga", 0.1666, 0.6674, 0.5416], ["Ga", 0.3331, 0.0007, 0.5416], ["Ga", 0.1673, 0.1664, 0.542], ["Ga", 0.3337, 0.4999, 0.5416], ["Ga", 0.4998, 0.8337, 0.5413], ["Ga", 0.4994, 0.333, 0.5412], ["Ga", 0.6671, 0.6664, 0.5411], ["Ga", 0.8346, 0.0008, 0.5417], ["Ga", 0.6672, 0.1667, 0.5414], ["Ga", 0.8346, 0.5011, 0.5414], ["Ga", 0.0003, 0.8333, 0.5419], ["Ga", 0.0, 0.3335, 0.5416], ["N", 0.0, 0.5, 0.5278], ["N", 0.1667, 0.8333, 0.5278], ["N", 0.0, 0.0, 0.5278], ["N", 0.1667, 0.3333, 0.5278], ["N", 0.3333, 0.6667, 0.5278], ["N", 0.3333, 0.1667, 0.5278], ["N", 0.5, 0.5, 0.5278], ["N", 0.6667, 0.8333, 0.5278], ["N", 0.5, 0.0, 0.5278], ["N", 0.6667, 0.3333, 0.5278], ["N", 0.8333, 0.6667, 0.5278], ["N", 0.8333, 0.1667, 0.5278], ["Ga", 0.0, 0.5, 0.4862], ["Ga", 0.1667, 0.8333, 0.4862], ["Ga", 0.0, 0.0, 0.4862], ["Ga", 0.1667, 0.3333, 0.4862], ["Ga", 0.3333, 0.6667, 0.4862], ["Ga", 0.3333, 0.1667, 0.4862], ["Ga", 0.5, 0.5, 0.4862], ["Ga", 0.6667, 0.8333, 0.4862], ["Ga", 0.5, 0.0, 0.4862], ["Ga", 0.6667, 0.3333, 0.4862], ["Ga", 0.8333, 0.6667, 0.4862], ["Ga", 0.8333, 0.1667, 0.4862], ["N", 0.1667, 0.6667, 0.4726], ["N", 0.3333, 1.0, 0.4726], ["N", 0.1667, 0.1667, 0.4726], ["N", 0.3333, 0.5, 0.4726], ["N", 0.5, 0.8333, 0.4726], ["N", 0.5, 0.3333, 0.4726], ["N", 0.6667, 0.6667, 0.4726], ["N", 0.8333, 1.0, 0.4726], ["N", 0.6667, 0.1667, 0.4726], ["N", 0.8333, 0.5, 0.4726], ["N", 0.0, 0.8333, 0.4726], ["N", 1.0, 0.3333, 0.4726], ["Ga", 0.1667, 0.6667, 0.4309], ["Ga", 0.3333, 1.0, 0.4309], ["Ga", 0.1667, 0.1667, 0.4309], ["Ga", 0.3333, 0.5, 0.4309], ["Ga", 0.5, 0.8333, 0.4309], ["Ga", 0.5, 0.3333, 0.4309], ["Ga", 0.6667, 0.6667, 0.4309], ["Ga", 0.8333, 1.0, 0.4309], ["Ga", 0.6667, 0.1667, 0.4309], ["Ga", 0.8333, 0.5, 0.4309], ["Ga", 0.0, 0.8333, 0.4309], ["Ga", 1.0, 0.3333, 0.4309], ["N", 0.0, 0.5, 0.4173], ["N", 0.1667, 0.8333, 0.4173], ["N", 0.0, 0.0, 0.4173], ["N", 0.1667, 0.3333, 0.4173], ["N", 0.3333, 0.6667, 0.4173], ["N", 0.3333, 0.1667, 0.4173], ["N", 0.5, 0.5, 0.4173], ["N", 0.6667, 0.8333, 0.4173], ["N", 0.5, 0.0, 0.4173], ["N", 0.6667, 0.3333, 0.4173], ["N", 0.8333, 0.6667, 0.4173], ["N", 0.8333, 0.1667, 0.4173], ["Ga", 0.0, 0.5, 0.3757], ["Ga", 0.1667, 0.8333, 0.3757], ["Ga", 0.0, 0.0, 0.3757], ["Ga", 0.1667, 0.3333, 0.3757], ["Ga", 0.3333, 0.6667, 0.3757], ["Ga", 0.3333, 0.1667, 0.3757], ["Ga", 0.5, 0.5, 0.3757], ["Ga", 0.6667, 0.8333, 0.3757], ["Ga", 0.5, 0.0, 0.3757], ["Ga", 0.6667, 0.3333, 0.3757], ["Ga", 0.8333, 0.6667, 0.3757], ["Ga", 0.8333, 0.1667, 0.3757], ["N", 0.1667, 0.6667, 0.3621], ["N", 0.3333, 1.0, 0.3621], ["N", 0.1667, 0.1667, 0.3621], ["N", 0.3333, 0.5, 0.3621], ["N", 0.5, 0.8333, 0.3621], ["N", 0.5, 0.3333, 0.3621], ["N", 0.6667, 0.6667, 0.3621], ["N", 0.8333, 1.0, 0.3621], ["N", 0.6667, 0.1667, 0.3621], ["N", 0.8333, 0.5, 0.3621], ["N", 0.0, 0.8333, 0.3621], ["N", 1.0, 0.3333, 0.3621], ["H", 0.3333, 1.0, 0.3404], ["H", 0.1667, 0.1667, 0.3404], ["H", 0.3333, 0.5, 0.3404], ["H", 0.5, 0.8333, 0.3404], ["H", 0.6667, 0.6667, 0.3404], ["H", 0.6667, 0.1667, 0.3404], ["H", 0.8333, 0.5, 0.3404], ["H", 0.0, 0.8333, 0.3404], ["H", 1.0, 0.3333, 0.3404], ["Ga", 0.9993, 0.4992, 0.9997], ["Ga", 0.167, 0.833, 0.0006], ["Ga", 0.9975, 0.9972, 0.9986], ["Ga", 0.164, 0.3325, 0.9982], ["Ga", 0.3296, 0.6664, 0.0017], ["Ga", 0.3299, 0.1651, 0.001], ["Ga", 0.498, 0.4952, 0.0004], ["Ga", 0.6653, 0.8318, 0.0015], ["Ga", 0.4975, 0.9965, 0.0009], ["Ga", 0.6688, 0.3364, 0.0002], ["Ga", 0.8297, 0.665, 0.9994], ["Ga", 0.8292, 0.1629, 0.9991], ["N", 0.1638, 0.6648, 0.0144], ["N", 0.332, 0.9994, 0.0143], ["N", 0.1627, 0.1657, 0.013], ["N", 0.3307, 0.4976, 0.0131], ["N", 0.4995, 0.8321, 0.0146], ["N", 0.4987, 0.3313, 0.014], ["N", 0.6641, 0.6642, 0.0138], ["N", 0.8321, 0.9981, 0.0133], ["N", 0.665, 0.166, 0.0132], ["N", 0.8344, 0.5013, 0.0138], ["N", 0.9982, 0.8321, 0.013], ["N", 0.9972, 0.3309, 0.0127], ["Ga", 0.1659, 0.6663, 0.0555], ["Ga", 0.3331, 0.9999, 0.0554], ["Ga", 0.1658, 0.1667, 0.0547], ["Ga", 0.3327, 0.4991, 0.0548], ["Ga", 0.5001, 0.8335, 0.0557], ["Ga", 0.5, 0.3331, 0.0553], ["Ga", 0.6666, 0.6662, 0.0552], ["Ga", 0.8337, 0.0002, 0.055], ["Ga", 0.6668, 0.1668, 0.0548], ["Ga", 0.8338, 0.5005, 0.055], ["Ga", 0.9996, 0.8333, 0.0547], ["Ga", 0.9999, 0.3331, 0.0545], ["N", 0.0, 0.5, 0.0688], ["N", 0.1667, 0.8333, 0.0688], ["N", 0.0, 0.0, 0.0688], ["N", 0.1667, 0.3333, 0.0688], ["N", 0.3333, 0.6667, 0.0688], ["N", 0.3333, 0.1667, 0.0688], ["N", 0.5, 0.5, 0.0688], ["N", 0.6667, 0.8333, 0.0688], ["N", 0.5, 0.0, 0.0688], ["N", 0.6667, 0.3333, 0.0688], ["N", 0.8333, 0.6667, 0.0688], ["N", 0.8333, 0.1667, 0.0688], ["Ga", 0.0, 0.5, 0.1105], ["Ga", 0.1667, 0.8333, 0.1105], ["Ga", 0.0, 0.0, 0.1105], ["Ga", 0.1667, 0.3333, 0.1105], ["Ga", 0.3333, 0.6667, 0.1105], ["Ga", 0.3333, 0.1667, 0.1105], ["Ga", 0.5, 0.5, 0.1105], ["Ga", 0.6667, 0.8333, 0.1105], ["Ga", 0.5, 0.0, 0.1105], ["Ga", 0.6667, 0.3333, 0.1105], ["Ga", 0.8333, 0.6667, 0.1105], ["Ga", 0.8333, 0.1667, 0.1105], ["N", 0.1667, 0.6667, 0.1241], ["N", 0.3333, 1.0, 0.1241], ["N", 0.1667, 0.1667, 0.1241], ["N", 0.3333, 0.5, 0.1241], ["N", 0.5, 0.8333, 0.1241], ["N", 0.5, 0.3333, 0.1241], ["N", 0.6667, 0.6667, 0.1241], ["N", 0.8333, 1.0, 0.1241], ["N", 0.6667, 0.1667, 0.1241], ["N", 0.8333, 0.5, 0.1241], ["N", 0.0, 0.8333, 0.1241], ["N", 1.0, 0.3333, 0.1241], ["Ga", 0.1667, 0.6667, 0.1657], ["Ga", 0.3333, 1.0, 0.1657], ["Ga", 0.1667, 0.1667, 0.1657], ["Ga", 0.3333, 0.5, 0.1657], ["Ga", 0.5, 0.8333, 0.1657], ["Ga", 0.5, 0.3333, 0.1657], ["Ga", 0.6667, 0.6667, 0.1657], ["Ga", 0.8333, 1.0, 0.1657], ["Ga", 0.6667, 0.1667, 0.1657], ["Ga", 0.8333, 0.5, 0.1657], ["Ga", 0.0, 0.8333, 0.1657], ["Ga", 1.0, 0.3333, 0.1657], ["N", 0.0, 0.5, 0.1793], ["N", 0.1667, 0.8333, 0.1793], ["N", 0.0, 0.0, 0.1793], ["N", 0.1667, 0.3333, 0.1793], ["N", 0.3333, 0.6667, 0.1793], ["N", 0.3333, 0.1667, 0.1793], ["N", 0.5, 0.5, 0.1793], ["N", 0.6667, 0.8333, 0.1793], ["N", 0.5, 0.0, 0.1793], ["N", 0.6667, 0.3333, 0.1793], ["N", 0.8333, 0.6667, 0.1793], ["N", 0.8333, 0.1667, 0.1793], ["Ga", 0.0, 0.5, 0.2209], ["Ga", 0.1667, 0.8333, 0.2209], ["Ga", 0.0, 0.0, 0.2209], ["Ga", 0.1667, 0.3333, 0.2209], ["Ga", 0.3333, 0.6667, 0.2209], ["Ga", 0.3333, 0.1667, 0.2209], ["Ga", 0.5, 0.5, 0.2209], ["Ga", 0.6667, 0.8333, 0.2209], ["Ga", 0.5, 0.0, 0.2209], ["Ga", 0.6667, 0.3333, 0.2209], ["Ga", 0.8333, 0.6667, 0.2209], ["Ga", 0.8333, 0.1667, 0.2209], ["N", 0.1667, 0.6667, 0.2345], ["N", 0.3333, 1.0, 0.2345], ["N", 0.1667, 0.1667, 0.2345], ["N", 0.3333, 0.5, 0.2345], ["N", 0.5, 0.8333, 0.2345], ["N", 0.5, 0.3333, 0.2345], ["N", 0.6667, 0.6667, 0.2345], ["N", 0.8333, 1.0, 0.2345], ["N", 0.6667, 0.1667, 0.2345], ["N", 0.8333, 0.5, 0.2345], ["N", 0.0, 0.8333, 0.2345], ["N", 1.0, 0.3333, 0.2345], ["H", 0.3333, 1.0, 0.2562], ["H", 0.1667, 0.1667, 0.2562], ["H", 0.3333, 0.5, 0.2562], ["H", 0.5, 0.8333, 0.2562], ["H", 0.6667, 0.6667, 0.2562], ["H", 0.6667, 0.1667, 0.2562], ["H", 0.8333, 0.5, 0.2562], ["H", 0.0, 0.8333, 0.2562], ["H", 1.0, 0.3333, 0.2562], ["O", 0.8334, 0.1681, 0.6367], ["O", 0.4872, 0.1296, 0.8067], ["O", 0.4107, 0.2667, 0.8451], ["O", 0.418, 0.6852, 0.7401], ["O", 0.3826, 0.6192, 0.7975], ["Hf", 0.5307, 0.3446, 0.661], ["O", 0.1714, 0.9587, 0.694], ["O", 0.4885, 0.9996, 0.6349], ["O", 0.4218, 0.7432, 0.9118], ["O", 0.1557, 0.7463, 0.9087], ["O", 0.5609, 0.7535, 0.6888], ["Hf", 0.9019, 0.487, 0.8722], ["O", 0.0115, 0.9963, 0.637], ["O", 0.6927, 0.9466, 0.735], ["Hf", 0.7245, 0.0839, 0.767], ["O", 0.6581, 0.7265, 0.8469], ["In", 0.3353, 0.0127, 0.6629], ["Hf", 0.9949, 0.6935, 0.8051], ["In", 0.8217, 0.9856, 0.936], ["O", 0.0039, 0.3492, 0.6814], ["Hf", 0.6709, 0.6824, 0.6598], ["O", 0.2099, 0.3068, 0.7372], ["O", 0.3952, 0.0159, 0.9112], ["O", 0.8224, 0.6582, 0.9602], ["O", 0.9106, 0.0995, 0.7823], ["O", 0.7967, 0.2577, 0.7922], ["O", 0.6665, 0.2948, 0.6834], ["O", 0.479, 0.4585, 0.7504], ["Hf", 0.4963, 0.6641, 0.9429], ["In", 0.0061, 0.8079, 0.6615], ["O", 0.3438, 0.6852, 0.9626], ["O", 0.6492, 0.8174, 0.6337], ["In", 0.8341, 0.8897, 0.7211], ["In", 0.9938, 0.6672, 0.9397], ["O", 0.2969, 0.9798, 0.8523], ["O", 0.8066, 0.5073, 0.7977], ["In", 0.1183, 0.8298, 0.8734], ["O", 0.8521, 0.3215, 0.8452], ["O", 0.8412, 0.8125, 0.6824], ["Hf", 0.2575, 0.5716, 0.8381], ["O", 0.0214, 0.6781, 0.6939], ["O", 0.528, 0.5015, 0.6352], ["O", 0.696, 0.4109, 0.7469], ["In", 0.5037, 0.171, 0.9436], ["In", 0.769, 0.1464, 0.8786], ["O", 0.6586, 0.825, 0.9611], ["O", 0.9759, 0.6655, 0.7588], ["O", 0.2381, 0.1563, 0.8953], ["O", 0.5516, 0.5138, 0.8025], ["In", 0.8849, 0.4326, 0.7614], ["In", 0.6684, 0.5023, 0.9312], ["In", 0.9855, 0.1436, 0.6582], ["Hf", 0.0446, 0.0816, 0.874], ["Hf", 0.5517, 0.7504, 0.8789], ["O", 0.6995, 0.9436, 0.8978], ["In", 0.031, 0.304, 0.7236], ["O", 0.3271, 0.1648, 0.9618], ["O", 0.8114, 0.769, 0.7901], ["O", 0.4254, 0.9171, 0.6881], ["Hf", 0.3292, 0.8354, 0.9341], ["O", 0.8242, 0.1512, 0.9598], ["O", 0.3017, 0.5023, 0.6904], ["Hf", 0.6845, 0.5649, 0.7678], ["O", 0.4224, 0.7806, 0.8495], ["O", 0.6987, 0.4375, 0.856], ["Hf", 0.4742, 0.5672, 0.7164], ["O", 0.6875, 0.6877, 0.7357], ["O", 0.5916, 0.6355, 0.9084], ["O", 0.3698, 0.189, 0.6377], ["Hf", 0.2882, 0.105, 0.8171], ["In", 0.2519, 0.6502, 0.7686], ["In", 0.3159, 0.3927, 0.7806], ["O", 0.5817, 0.5128, 0.6872], ["O", 0.1736, 0.8202, 0.9618], ["In", 0.9797, 0.3256, 0.9378], ["O", 0.9947, 0.1068, 0.7015], ["In", 0.5498, 0.4944, 0.8478], ["O", 0.9935, 0.9972, 0.959], ["O", 0.6062, 0.9361, 0.7987], ["O", 0.1266, 0.9014, 0.8009], ["In", 0.4931, 0.8365, 0.6549], ["O", 0.1552, 0.3276, 0.9584], ["O", 0.0152, 0.4984, 0.6361], ["O", 0.0849, 0.4724, 0.7522], ["O", 0.1623, 0.3282, 0.6364], ["O", 0.5814, 0.124, 0.8623], ["O", 0.3933, 0.5391, 0.8618], ["In", 0.6786, 0.3072, 0.8218], ["O", 0.6787, 0.3559, 0.6332], ["In", 0.0036, 0.9811, 0.7857], ["O", 0.9845, 0.8969, 0.8865], ["In", 0.6093, 0.7479, 0.8054], ["O", 0.2764, 0.8154, 0.7407], ["Hf", 0.1823, 0.4892, 0.6587], ["O", 0.9945, 0.1563, 0.9119], ["O", 0.8266, 0.2438, 0.7365], ["In", 0.1968, 0.1346, 0.7172], ["O", 0.1519, 0.6528, 0.8068], ["O", 0.8944, 0.1041, 0.8525], ["O", 0.5419, 0.06, 0.7456], ["O", 0.6665, 0.3455, 0.9612], ["O", 0.1676, 0.3873, 0.8138], ["Hf", 0.4817, 0.8763, 0.7245], ["In", 0.1692, 0.1634, 0.9377], ["O", 0.4075, 0.2112, 0.6972], ["In", 0.4798, 0.9671, 0.8307], ["O", 0.2481, 0.1786, 0.7825], ["Hf", 0.4234, 0.1652, 0.8808], ["O", 0.8525, 0.5674, 0.9067], ["O", 0.8256, 0.6764, 0.6359], ["O", 0.0313, 0.9405, 0.7414], ["O", 0.5358, 0.3127, 0.909], ["O", 0.1789, 0.8531, 0.6367], ["O", 0.8684, 0.3281, 0.9026], ["O", 0.4808, 0.9869, 0.9618], ["O", 0.5019, 0.5035, 0.9608], ["O", 0.1144, 0.0904, 0.8347], ["Hf", 0.0942, 0.7927, 0.7268], ["O", 0.3253, 0.6581, 0.6357], ["In", 0.8347, 0.3422, 0.6577], ["In", 0.9575, 0.2437, 0.8184], ["In", 0.5831, 0.2379, 0.723], ["O", 0.0043, 0.5004, 0.9602], ["O", 0.1047, 0.5342, 0.8639], ["O", 0.9732, 0.6732, 0.8473]]}, "definitions": "The barrier for holes is the channel's valence edge less the insulator's, and that for electrons is the insulator's conduction edge less the channel's. By our own rule, the glass's valence edge passes over one filled level for every 20 anions, which in oxides usually puts it 0.2 to 0.7 eV under the highest, and with nitrogen can put it further. Its conduction edge passes over up to as many empty levels that are spread over fewer than ten atoms.", "run_times": ["r²SCAN and HSE06 on the channel's crystal (4 atoms): 11 s on 16 vCPUs (Intel Xeon).", "melt, quench and vibrations of the glass with PET-MAD, 6 runs (108 atoms): 2,536 to 2,999 s each on 4 vCPUs (AMD EPYC).", "r²SCAN relaxation of the glass in the DFT code, 6 runs (108 atoms): 179 to 828 s each on 16 vCPUs (AMD EPYC, Intel Xeon).", "levels of the glass in the DFT code, once with HSE06 and twice with dielectric-dependent PBE0, 6 runs (108 atoms): 444 to 986 s each on 16 vCPUs (AMD EPYC, Intel Xeon).", "melt and quench of the insulator on the channel with PET-MAD, 10 runs (293 atoms): 1,024 to 2,036 s each on 16 vCPUs (AMD EPYC, Intel Xeon).", "r²SCAN relaxation of the stack in the DFT code, 10 runs (383 atoms): 410 to 1,141 s each on 16 vCPUs (AMD EPYC, Intel Xeon)."]}